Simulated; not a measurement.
{"formula": "BaCaMgP2", "space_group": "Cmc2_1", "property": "Pockels effect", "method": {"name": "r²SCAN perturbation theory for χ⁽²⁾, the Raman tensors and the Born charges, and r²SCAN+rVV10 finite displacements for the vibrations at Γ, in a clamped cell at 0 K and at low optical frequency", "program": "The DFT code, with our own scripts for combining those by Veithen, Gonze and Ghosez's formula", "known_error": "In our tests on three crystals whose gaps in r²SCAN are under 1.5 eV, CdSe's r was 0.9 times the measured one, GaAs's 1.4 times, and CuCl's had the wrong sign."}, "notes": ["r is in Voigt's notation, with x, y and z along a, b and c. Symmetry gives the entries that aren't listed, and all change sign in the inverted crystal.", "Each largest value is over all polarisations of the light and directions of the field. The field's sense, which isn't given, is the one that makes r positive, and its parts' signs follow that.", "A field E changes the refractive index n by −n³rE/2."], "caution": "The crystal's structure or ground state is in some doubt; see the notes after the results.", "structure": {"cell": {"a": 4.34, "b": 17.305, "c": 6.976}, "sites": [["Ba", "4a", 0, 0.1988, 0], ["Ca", "4a", 0, 0.0271, 0.2953], ["Mg", "4a", 0, 0.4078, 0.131], ["P", "4a", 0, 0.1617, 0.5381], ["P", "4a", 0, 0.4469, 0.5028]], "relaxed_in": "r²SCAN+rVV10", "starting_structure": "a calculated one from the Open Quantum Materials Database"}, "values": {"largest_r_pm_per_V": 4.42, "largest_n3r_pm_per_V": 89.0, "largest_n3r_over_the_permittivity_along_the_field_pm_per_V": 5.11, "of_the_largest_r": {"light_polarised": "along c", "field": "along c", "electrons_part_pm_per_V": 2.52, "ions_part_pm_per_V": 1.9, "clamped_permittivity_along_the_field": 17.4, "vibrations_that_give_most": [{"frequency_cm-1": 239, "part_pm_per_V": 1.0, "kinetic_energy": "64% on P and 27% on Mg"}, {"frequency_cm-1": 201, "part_pm_per_V": 0.52, "kinetic_energy": "35% on Ca, 31% on P and 31% on Mg"}, {"frequency_cm-1": 261, "part_pm_per_V": 0.45, "kinetic_energy": "76% on P and 23% on Mg"}]}, "r_pm_per_V": {"r33": 4.42, "r42": -1.25, "r23": -1.03, "r13": -0.89, "r51": -0.16}, "electrons_parts_pm_per_V": {"r33": 2.52, "r42": -0.06, "r23": -0.06, "r13": 0.29, "r51": 0.3}, "ions_parts_pm_per_V": {"r33": 1.9, "r42": -1.19, "r23": -0.97, "r13": -1.18, "r51": -0.45}, "refractive_indices_for_light_polarised": {"along a": 2.737, "along b": 2.755, "along c": 2.72}}, "ground_state": {"method": "r²SCAN+rVV10", "program": "dft", "energy_above_hull_meV_per_atom": 0, "magnetic_order": "none"}, "notes_on_the_results": {"notes": ["The electrons' response keeps r²SCAN's own gap, which is about 1.1 eV on its k-mesh, though a mesh can miss the band edges. The cell is clamped, as above its acoustic resonances, so the part that a piezoelectric strain adds is left out.", "The product n³r is largest for about the same light and field as r.", "The ratio of n³r to the clamped permittivity along the field is largest for about the same light and field as r.", "The remaining notes are on the crystal's structure and ground state.", "At its size, the gap in r²SCAN+rVV10 is typically 20 to 40% too narrow, by our tests, and can be under half the real one."]}, "run_times": {"this_property": ["r²SCAN DFPT Raman tensors and χ⁽²⁾ with their ground state (10 atoms, 48 k-points, 384-point k-mesh for the density and further k-points of its own for the field's response): 7.2 min on 16 vCPUs (Intel Xeon).", "r²SCAN+rVV10 finite-difference Γ-point phonons with their ground state (10 atoms, 120 k-points): 88 s on 16 vCPUs (Intel Xeon).", "r²SCAN DFPT permittivity and Born charges with their ground state (10 atoms, 120 k-points, further k-points of its own for the field's response): 31 s on 16 vCPUs (AMD EPYC).", "Together these used 2.4 vCPU-hours."]}}